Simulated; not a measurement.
{"formula": "FeSiO3", "space_group": "C2/c", "property": "magnetic ground state among collinear orders", "method": {"name": "r²SCAN+U (U = 2.5 eV on Fe)", "program": "dft", "known_error": "On oxides and halides with a U in our tests, it told rightly whether a magnet has a net moment or is an antiferromagnet in 158 of 184, missed measured ordered moments by 0.3 μB on average, and gave an order to 10 of 11 that really have none."}, "notes": ["The moments are spins alone, and a site's is that within a sphere whose radius is about 0.4 of its atom's shortest bond.", "A label such as Fe1 counts that element's sites, in the structure's order.", "The measured crystal that matches it was made under high pressure, and may be only metastable at normal pressure.", "In our tests on oxides, the gap in r²SCAN with a U missed measured ones by 0.5 eV on average, and was about as often too wide as too narrow."], "caution": "Some of these results are doubtful; see the notes after them.", "values": {"magnetic_order": "antiferromagnetic", "kind_of_order_is_decided_in_this_method": true, "net_moment_μB_per_formula_unit": 0.0, "site_moments_μB": {"Fe1": [3.51, -3.51], "Fe2": [3.35, -3.35], "O1": [0.08, -0.08], "O2": [0.06, -0.06]}, "list_of_orders": [{"order": "the ground state's order (spins opposed in none of the Fe1–Fe2 pairs at 3.01 Å, none of the Fe1–Fe1 pairs at 3.18 Å and all of the Fe2–Fe2 pairs at 4.74 Å)", "energy_meV_per_magnetic_atom": -1.3}, {"order": "spins opposed in none of the Fe1–Fe2 pairs at 3.01 Å, none of the Fe1–Fe1 pairs at 3.18 Å and half of the Fe2–Fe2 pairs at 4.74 Å", "energy_meV_per_magnetic_atom": -0.7}, {"order": "parallel spins", "energy_meV_per_magnetic_atom": 0}, {"order": "spins opposed in all of the Fe1–Fe2 pairs at 3.01 Å, none of the Fe1–Fe1 pairs at 3.18 Å and none of the Fe2–Fe2 pairs at 4.74 Å", "energy_meV_per_magnetic_atom": 5.9}]}, "structure": {"cell": {"a": 9.731, "b": 9.162, "c": 5.286, "beta": 108.65}, "sites": [["Fe", "4e", 0, 0.0966, 0.25], ["Fe", "4e", 0, 0.7452, 0.25], ["Si", "8f", 0.1994, 0.4144, 0.2378], ["O", "8f", 0.1246, 0.0865, 0.6599], ["O", "8f", 0.1206, 0.2614, 0.1306], ["O", "8f", 0.1449, 0.4718, 0.4837]], "relaxed_in": "r²SCAN+U (U = 2.5 eV on Fe)", "starting_structure": "a measured one from the Crystallography Open Database"}, "ground_state": {"method": "r²SCAN+U", "program": "dft", "energy_above_hull_meV_per_atom": 3}, "notes_on_the_results": {"notes": ["By their coarse meshes of k-points, the list's energies can be several meV off.", "Spins are parallel out to 3.22 Å, and opposed in all of the Fe2–Fe2 pairs at 4.74 Å and in all of the Fe1–Fe2 pairs at 5.05 Å. The spins form alternating (100) layers, 4.6 Å apart.", "This is the lowest state found from 23 collinear starts. The list's distances and energies, per Fe, are from rougher runs with fewer k-points, on the structure relaxed from parallel spins. With the full k-points, and relaxed only where that promised a gain, this state lies 1.4 meV per Fe below parallel spins. The list leaves out further states, from +2.8 up.", "The electrons with a U may settle in several states, and this is the lowest that a search found in this cell."]}}